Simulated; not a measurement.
{"material": "amorphous C₇₃H₁₄Si₁₃ at 2.051 g/cm³", "nominal_atomic_percent": {"C": 73.0, "H": 14.0, "Si": 13.0}, "how_its_cells_were_made": "Learned potentials (NEPs) cooled 6 melts of about 114 atoms (starting temperature 4000 K) at 35 to 140 K/ps, at the stated density. Of several coolings of each, the amorphous one of lowest energy was annealed by the learned potential PET-MAD. The amorphous ones were 5 from NEP89. VASP, in r²SCAN+rVV10 without spin, then relaxed each glass's atoms at 0 K. Springs hindered gas molecules from forming while it was hot. The density is an input. So fast a quench leaves far more dangling bonds than a real film has, and the composition may really crystallise or unmix.", "remarks": ["Some of these results are doubtful; see the notes after them."], "cell": "Number 3 of 5. One cell's values scatter about the glass's.", "atoms_in_the_cell": {"C": 83, "H": 16, "Si": 15}, "structure": {"method": "A learned potential's quench, last relaxed in r²SCAN+rVV10 by our DFT code.", "cubic_cell_side_angstrom": 10.511, "positions_angstrom": {"C": [[4.6, 7.76, 7.04], [9.68, 1.83, 10.01], [0.42, 2.47, 5.1], [10.28, 9.57, 4.71], [3.9, 1.44, 0.12], [1.92, 7.28, 6.49], [0.7, 4.37, 3.56], [2.8, 8.76, 10.07], [8.2, 8.82, 6.01], [4.9, 2.24, 10.08], [0.76, 9.7, 6.94], [4.09, 7.04, 0.53], [6.66, 8.56, 5.96], [8.42, 5.78, 8.59], [5.13, 5.73, 3.94], [5.3, 6.74, 4.97], [0.43, 8.95, 5.85], [3.62, 8.02, 7.97], [1.81, 6.09, 2.12], [4.0, 9.67, 2.87], [10.32, 2.86, 7.44], [9.73, 3.71, 8.41], [0.13, 3.35, 6.16], [5.5, 3.88, 6.62], [8.72, 7.56, 6.8], [0.34, 7.14, 0.46], [7.59, 3.56, 1.01], [4.79, 7.44, 9.93], [4.6, 2.93, 8.82], [0.82, 6.7, 4.49], [2.9, 6.88, 5.59], [6.03, 6.89, 9.46], [2.33, 6.63, 4.32], [5.73, 4.52, 4.09], [0.58, 7.46, 5.82], [0.14, 4.73, 5.91], [0.15, 1.51, 7.73], [4.07, 8.55, 9.27], [3.13, 3.3, 8.75], [7.78, 5.24, 9.74], [1.46, 9.08, 8.08], [5.23, 9.53, 3.43], [3.77, 0.18, 5.62], [6.66, 7.36, 8.26], [5.78, 3.64, 5.29], [0.62, 1.08, 5.39], [5.45, 2.89, 7.69], [0.57, 0.62, 6.7], [8.95, 9.31, 4.57], [4.73, 6.13, 1.46], [6.6, 5.86, 10.26], [5.75, 2.24, 4.72], [0.11, 1.16, 9.07], [2.26, 7.94, 7.64], [9.29, 3.26, 9.69], [5.97, 8.3, 7.35], [2.98, 1.47, 3.15], [5.97, 5.46, 1.01], [9.67, 7.69, 0.77], [6.01, 1.36, 2.17], [0.56, 2.97, 3.79], [6.5, 1.11, 5.53], [8.31, 4.05, 10.34], [0.93, 5.07, 2.27], [0.51, 5.23, 4.65], [4.26, 7.12, 5.86], [7.92, 6.92, 7.88], [6.05, 2.4, 3.22], [1.1, 0.32, 9.81], [1.69, 9.53, 9.37], [10.06, 5.56, 6.88], [1.58, 7.32, 1.26], [2.81, 7.77, 0.52], [9.44, 5.03, 8.0], [6.49, 7.37, 5.08], [6.05, 3.74, 2.92], [2.88, 6.32, 3.11], [8.37, 9.86, 3.22], [4.26, 6.06, 2.79], [9.89, 6.92, 6.53], [2.62, 4.39, 9.69], [6.51, 4.34, 1.66], [0.75, 0.12, 4.21]], "H": [[2.83, 3.51, 7.72], [0.28, 7.14, 3.65], [2.97, 5.37, 9.35], [8.24, 3.08, 1.76], [2.97, 4.24, 0.2], [0.17, 4.91, 1.51], [7.55, 1.07, 5.2], [7.32, 7.08, 4.43], [0.38, 6.36, 10.21], [8.82, 7.28, 0.23], [1.53, 4.41, 9.7], [3.09, 2.95, 5.54], [5.33, 4.91, 6.93], [8.71, 0.4, 3.21], [8.39, 9.71, 6.64], [1.36, 8.1, 2.01]], "Si": [[3.81, 1.92, 4.77], [2.64, 1.47, 9.27], [6.66, 10.12, 2.39], [2.7, 10.29, 4.11], [4.14, 0.81, 1.86], [7.19, 9.57, 0.1], [1.13, 1.5, 2.83], [6.52, 2.02, 0.48], [3.62, 0.25, 7.44], [9.16, 9.36, 1.46], [5.44, 9.82, 8.52], [6.52, 1.35, 7.54], [0.08, 0.71, 0.87], [5.56, 9.98, 5.21], [7.95, 0.95, 9.49]]}}, "density": {"method": "It's an input.", "g_per_cm3": 2.05}, "pressure": {"method": "The static pressure at that density, in r²SCAN+rVV10 by our DFT code.", "known_error": "It was within 1.5 GPa of VASP's in 19 films. It depends on the quench, and isn't a prediction of a deposited film's stress.", "gpa": -1.0}, "thermal_conductivity": {"method": "Calculated by the harmonic theory of Allen and Feldman, in r²SCAN+rVV10 without spin, by our plane-wave PAW DFT code. That relaxed the cell's atoms again at its volume, to 0.003 eV/Å, and found its force constants by perturbation theory, at 500 eV and the k-point (¼, ¼, ¼). They were interpolated to 4×4×4 wavevectors, with the long-ranged forces of the Born charges. A mode's diffusivity sums its couplings to the others by the heat flux, and we gave that sum's delta function a Gaussian's standard deviation of 2.2 meV, which is four spacings of the lower half of the modes. The modes have Bose–Einstein statistics, and the structure is frozen at every temperature. Anharmonicity, the long free paths of sound waves, any electrons' heat and a film's interfaces are left out.", "known_error": "It failed its check, and can read far too low. For 17 films of silicon nitride, silicon and carbon at room temperature, it gave a median 0.7 of the measured value, and 0.4 to 1.0 for eight in ten. It told them apart no better than one constant does. Hydrogenated silicon came out at a third of the measured value, and a bulk diamond-like carbon at under a tenth. Three carbon films read 0.8 to 1.5 at room temperature, and 0.4 to 0.9 at 100 K.", "cautions": ["Some of these results are doubtful; see the notes after them."], "at_300_k_w_per_m_k": 1.15, "along_x_y_and_z_at_300_k_w_per_m_k": [1.06, 1.07, 1.32], "by_temperature_w_per_m_k": {"100 K": 0.365, "150 K": 0.602, "200 K": 0.818, "250 K": 1.0, "300 K": 1.15, "400 K": 1.37, "500 K": 1.52, "600 K": 1.62}, "notes_on_the_results": {"cautions": ["In this cell, halving or doubling the Gaussian changes the value at 100 K by 12%."]}}, "dielectric_response": {"method": "Perturbation theory in r²SCAN+rVV10 by our DFT code, on a shifted 2×2×2 mesh, with the ions' part from the harmonic modes at Γ. One soft mode can dominate that part in a cell.", "known_error": "These weren't checked against measurements, and defect levels in a quenched cell's gap can inflate them. In 16 cells the electronic constant was a median 7% above that of a method in VASP, and the static one 11%. In this cell, the program warned that the k-points may be too few for this response.", "electronic_dielectric_constant": 12.0, "static_dielectric_constant": 13.9, "mean_born_charges_e": {"C": -0.28, "H": -0.03, "Si": 1.57}}, "notes_on_the_results": {"remarks": ["1 of the 6 melts ended with crystallites or stacked layers, and is left out."]}, "run_times": ["r²SCAN+rVV10 relaxation, perturbation theory with a field and Allen–Feldman sums in our DFT code (114 atoms): 703 s on 16 vCPUs (AMD EPYC)."]}